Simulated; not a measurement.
{"formula": "Sc2FeRhGa4", "space_group": "Amm2", "property": "orbital make-up of the electronic states", "method": {"name": "r²SCAN, with Löwdin's projections of the states", "program": "our DFT code", "known_error": "In our tests on 61 crystals, our DFT code and VASP agreed within 0.05 eV on a centre and 1 point on a share nine times in ten, but another choice of orbitals often changes a share by 10 to 60% of itself, and typically moves a centre by 0.1 eV, or by 0.3 for an early metal's d and 0.7 for a metal's p."}, "notes": ["Our DFT code projects the states on free atoms' orbitals, made orthogonal by Löwdin's method, and our own script averages over energy, so counts and shares are approximate.", "A shell's centre is the mean energy of the middle 80% of its filled states, over all its element's atoms, and its marks are the means around their 10% and 90% points. Its count includes its share of the bonds, so a formally empty shell has one too.", "Energies are from the Fermi level, and states are counted down to −12 eV, or −17 for Sc 3d, Ga 4s and Ga 4p. A shell may have gaps between its marks, so its centre is a mean and needn't be a level. Weight in a distant band can pull a mark far out, and the centre too.", "Densities of states are of both spins, and are converged to about 5%, except beside narrow peaks and in dips. Those at the Fermi level are averaged over about 0.1 eV, so beside a steep edge they take in its tail.", "The rest of the states lies in shells that aren't named, such as most elements' outer s, or in no orbital, as between the atoms. Most metals' empty p shells aren't projected on, so their neighbours' counts and shares take in part of that weight.", "The d shell of Sc is wide enough to take in part of the neighbours' states, so its weight in the filled states and at the Fermi level can be too high.", "The remaining notes are on the crystal's structure and ground state.", "r²SCAN puts the magnetic metals Cr, Fe and Co too low in energy beside many of their compounds, so one that has been made can seem unstable, most of all where that element is among its competing phases.", "r²SCAN can give a metal moments that are too large, or that the real one lacks, and can choose the wrong order."], "caution": "The crystal's structure or ground state is in some doubt; see the notes after the results.", "structure": {"cell": {"a": 6.309, "b": 4.194, "c": 9.851}, "sites": [["Sc", "2a", 0, 0, 0], ["Sc", "2b", 0.5, 0, 0.1628], ["Fe", "2a", 0, 0, 0.29], ["Rh", "2b", 0.5, 0, 0.8795], ["Ga", "4c", 0.1973, 0, 0.712], ["Ga", "4c", 0.2979, 0, 0.4533]], "relaxed_in": "r²SCAN", "starting_structure": "a calculated one from the Open Quantum Materials Database"}, "values": {"filled_shells": {"Sc 3d": {"electrons_per_atom": 1.8, "centre_eV": -1.93, "lower_mark_eV": -5.9, "upper_mark_eV": -0.3}, "Fe 3d": {"electrons_per_atom": 6.7, "centre_eV": -2.56, "lower_mark_eV": -4.0, "upper_mark_eV": -0.6}, "Rh 4d": {"electrons_per_atom": 8.4, "centre_eV": -2.7, "lower_mark_eV": -4.5, "upper_mark_eV": -1.1}, "Ga 4s": {"electrons_per_atom": 1.1, "centre_eV": -6.9, "lower_mark_eV": -9.4, "upper_mark_eV": -2.6}, "Ga 4p": {"electrons_per_atom": 2.4, "centre_eV": -3.15, "lower_mark_eV": -7.4, "upper_mark_eV": -0.7}}, "states_at_the_fermi_level_per_eV_per_atom": 0.4, "mean_states_per_eV_per_atom_in_ranges_from_the_fermi_level": {"−1.5 to 0 eV": 0.66, "−0.3 to 0 eV": 0.5, "0 to 0.3 eV": 0.56, "0 to 1.5 eV": 0.51}, "shares_at_the_fermi_level_percent": {"Sc 3d": 33, "Ga 4p": 24, "Fe 3d": 24, "Rh 4d": 10, "Ga 4s": 3, "the rest": 6}, "states_at_the_fermi_level_per_eV_per_atom_of_its_element": {"Sc 3d": 0.54, "Fe 3d": 0.76, "Rh 4d": 0.33, "Ga 4s": 0.022, "Ga 4p": 0.19}}, "ground_state": {"method": "r²SCAN", "program": "our DFT code", "energy_above_hull_meV_per_atom": 93, "magnetic_order": "antiferromagnetic"}, "notes_on_the_results": {"notes": ["Within 1.5 eV of the Fermi level the density of states, per eV and atom and averaged over about 0.1 eV, is highest (0.81) at −0.80 eV. Within 1.5 eV of the Fermi level it is lowest (0.34) at +0.70 eV.", "The remaining notes are on the crystal's structure and ground state.", "In its magnetic order, a distortion strains the crystal by up to 1.3% and shifts atoms by up to 0.07 Å, which is averaged out in the structure that is given."]}, "run_times": {"this_property": ["Our DFT code, r²SCAN single point with density of states (16 atoms, 210 k-points, 1,287-point k-mesh for the density of states, spin-polarised): 3.0 min on 16 vCPUs (AMD EPYC)."]}}